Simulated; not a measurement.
{"formula": "Pd2ZrGa", "space_group": "Pmmn", "property": "orbital make-up of the electronic states", "method": {"name": "r²SCAN, with Löwdin's projections of the states", "program": "our DFT code", "known_error": "In our tests on 61 crystals, our DFT code and VASP agreed within 0.05 eV on a centre and 1 point on a share nine times in ten, but another choice of orbitals often changes a share by 10 to 60% of itself, and typically moves a centre by 0.1 eV, or by 0.3 for an early metal's d and 0.7 for a metal's p."}, "notes": ["Our DFT code projects the states on free atoms' orbitals, made orthogonal by Löwdin's method, and our own script averages over energy, so counts and shares are approximate.", "A shell's centre is the mean energy of the middle 80% of its filled states, over all its element's atoms, and its marks are the means around their 10% and 90% points. Its count includes its share of the bonds, so a formally empty shell has one too.", "Energies are from the Fermi level, and states are counted down to −12 eV, or −17 for Zr 4d, Ga 4s and Ga 4p. A shell may have gaps between its marks, so its centre is a mean and needn't be a level. Weight in a distant band can pull a mark far out, and the centre too.", "Densities of states are of both spins, and are converged to about 5%, except beside narrow peaks and in dips. Those at the Fermi level are averaged over about 0.1 eV, so beside a steep edge they take in its tail.", "The rest of the states lies in shells that aren't named, such as most elements' outer s, or in no orbital, as between the atoms. Most metals' empty p shells aren't projected on, so their neighbours' counts and shares take in part of that weight."], "structure": {"origin_choice": 2, "cell": {"a": 4.743, "b": 5.743, "c": 4.791}, "sites": [["Pd", "4e", 0.25, 0.5031, 0.1774], ["Zr", "2a", 0.25, 0.25, 0.672], ["Ga", "2b", 0.25, 0.75, 0.7005]], "relaxed_in": "r²SCAN", "starting_structure": "a calculated one from the Alexandria database"}, "values": {"filled_shells": {"Pd 4d": {"electrons_per_atom": 9.2, "centre_eV": -3.72, "lower_mark_eV": -5.1, "upper_mark_eV": -2.2}, "Zr 4d": {"electrons_per_atom": 2.9, "centre_eV": -2.85, "lower_mark_eV": -5.9, "upper_mark_eV": -0.4}, "Ga 4s": {"electrons_per_atom": 1.2, "centre_eV": -6.99, "lower_mark_eV": -8.5, "upper_mark_eV": -2.1}, "Ga 4p": {"electrons_per_atom": 2.4, "centre_eV": -3.12, "lower_mark_eV": -5.5, "upper_mark_eV": -0.5}}, "states_at_the_fermi_level_per_eV_per_atom": 0.64, "mean_states_per_eV_per_atom_in_ranges_from_the_fermi_level": {"−1.5 to 0 eV": 0.47, "−0.3 to 0 eV": 0.49, "0 to 0.3 eV": 0.62, "0 to 1.5 eV": 0.49}, "shares_at_the_fermi_level_percent": {"Zr 4d": 37, "Pd 4d": 31, "Ga 4p": 23, "Ga 4s": 2, "the rest": 7}, "states_at_the_fermi_level_per_eV_per_atom_of_its_element": {"Pd 4d": 0.4, "Zr 4d": 0.96, "Ga 4s": 0.039, "Ga 4p": 0.59}}, "ground_state": {"method": "r²SCAN", "program": "our DFT code", "energy_above_hull_meV_per_atom": 37, "magnetic_order": "none"}, "notes_on_the_results": {"notes": ["Within 1.5 eV of the Fermi level the density of states, per eV and atom and averaged over about 0.1 eV, is highest (0.71) at the upper end of that range. Within 1.5 eV of the Fermi level it is lowest (0.24) at +0.55 eV.", "The remaining notes are on the crystal's structure and ground state.", "Another structure of this formula, one from Alexandria in space group P6_3/mmc, lies 22 meV per atom below the crystal."]}, "run_times": {"this_property": ["Our DFT code, r²SCAN single point with density of states (8 atoms, 384 k-points, 2,352-point k-mesh for the density of states): 21 s on 16 vCPUs (AMD EPYC)."]}}